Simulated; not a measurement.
{"formula": "Sc4As2SeS", "space_group": "P2/m", "property": "orbital make-up of the electronic states", "method": {"name": "r²SCAN, with Löwdin's projections of the states", "program": "our DFT code", "known_error": "In our tests on 61 crystals, our DFT code and VASP agreed within 0.05 eV on a centre and 1 point on a share nine times in ten, but another choice of orbitals often changes a share by 10 to 60% of itself, and typically moves a centre by 0.1 eV, or by 0.3 for an early metal's d and 0.7 for a metal's p."}, "notes": ["Our DFT code projects the states on free atoms' orbitals, made orthogonal by Löwdin's method, and our own script averages over energy, so counts and shares are approximate.", "A shell's centre is the mean energy of the middle 80% of its filled states, over all its element's atoms, and its marks are the means around their 10% and 90% points. Its count includes its share of the bonds, so a formally empty shell has one too.", "Energies are from the Fermi level, and states are counted down to −17 eV. A shell may have gaps between its marks, so its centre is a mean and needn't be a level. Weight in a distant band can pull a mark far out, and the centre too.", "Densities of states are of both spins, and are converged to about 5%, except beside narrow peaks and in dips. Those at the Fermi level are averaged over about 0.1 eV, so beside a steep edge they take in its tail.", "The rest of the states lies in shells that aren't named, such as most elements' outer s, or in no orbital, as between the atoms. Most metals' empty p shells aren't projected on, so their neighbours' counts and shares take in part of that weight.", "The d shell of Sc is wide enough to take in part of the neighbours' states, so its weight in the filled states and at the Fermi level can be too high.", "These states are calculated without spin–orbit coupling, which would split Se 4p."], "structure": {"cell": {"a": 6.629, "b": 3.825, "c": 6.632, "beta": 109.41}, "sites": [["Sc", "2m", 0.2414, 0, 0.7415], ["Sc", "2n", 0.2456, 0.5, 0.2539], ["As", "1a", 0, 0, 0], ["As", "1f", 0, 0.5, 0.5], ["Se", "1e", 0.5, 0.5, 0], ["S", "1g", 0.5, 0, 0.5]], "relaxed_in": "r²SCAN", "starting_structure": "a calculated one from the Alexandria database"}, "values": {"filled_shells": {"Sc 3d": {"electrons_per_atom": 1.9, "centre_eV": -3.37, "lower_mark_eV": null, "upper_mark_eV": -0.3}, "As 4s": {"electrons_per_atom": 1.6, "centre_eV": -11.66, "lower_mark_eV": -12.1, "upper_mark_eV": -10.7}, "As 4p": {"electrons_per_atom": 4.1, "centre_eV": -3.49, "lower_mark_eV": -5.4, "upper_mark_eV": -2.4}, "Se 4p": {"electrons_per_atom": 4.8, "centre_eV": -5.03, "lower_mark_eV": -6.3, "upper_mark_eV": -3.4}, "S 3p": {"electrons_per_atom": 4.8, "centre_eV": -5.25, "lower_mark_eV": -6.3, "upper_mark_eV": -3.8}}, "states_at_the_fermi_level_per_eV_per_atom": 0.4, "mean_states_per_eV_per_atom_in_ranges_from_the_fermi_level": {"−1.5 to 0 eV": 0.17, "−0.3 to 0 eV": 0.35, "0 to 0.3 eV": 0.44, "0 to 1.5 eV": 0.88}, "shares_at_the_fermi_level_percent": {"Sc 3d": 86, "As 4p": 4, "Se 4p": 2, "S 3p": 2, "the rest": 6}, "states_at_the_fermi_level_per_eV_per_atom_of_its_element": {"Sc 3d": 0.69, "As 4s": 0.004, "As 4p": 0.067, "Se 4p": 0.07, "S 3p": 0.06}}, "ground_state": {"method": "r²SCAN", "program": "our DFT code", "energy_above_hull_meV_per_atom": 15, "magnetic_order": "none"}, "notes_on_the_results": {"notes": ["Part of Sc 3d lies far down, among the s bands, which pull its lower mark down to −8.6 eV, so that isn't given as a value.", "Within 1.5 eV of the Fermi level the density of states, per eV and atom and averaged over about 0.1 eV, is highest (1.63) at the upper end of that range. Within 1.5 eV of the Fermi level it is lowest (0.027) at −1.45 eV."]}, "run_times": {"this_property": ["Our DFT code, r²SCAN single point with density of states (8 atoms, 324 k-points, 2,057-point k-mesh for the density of states): 31 s on 16 vCPUs (AMD EPYC)."]}}